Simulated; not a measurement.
{"material": "monolayer phosphorene on Cu(100)", "family": "contacts to monolayer semiconductors", "design": {"channel": "phosphorene", "contact": "Cu", "face": "(100)"}, "system": "monolayer phosphorene on Cu(100)", "channel": "phosphorene", "contact": "Cu", "contact_structure": "fcc", "contact_face": "(100)", "method": "One unstrained sheet on a slab of the contact, relaxed in r²SCAN+rVV10 by our DFT code, with 0.1 eV of Gaussian smearing, from a structure that the learned potential PET-MAD had chosen and relaxed. The free sheet's HSE06 band edges, with spin–orbit shifts from r²SCAN in VASP, are placed by the electrostatic potential at the sheet's innermost atoms. The values are the cells' weighted mean.", "check_against_measurements": {"summary": "Against published spectra of 18 monolayers on clean conductors (such as those of Bruix et al.), hole barriers were 0.20 eV off (root mean square, and 0.64 at worst), and the change from one channel to another 0.13 eV off, while three monolayer transistors' electron barriers (Xing et al. and Liu et al.) were 0.16 to 0.63 eV under the calculated ones. The change from one contact to another is much less sure: in those spectra it was 0.23 eV off, no better than predicting no change (0.20), and in devices, mostly of thicker flakes that were calculated as one sheet, it was 0.34 eV off against 0.42, a gain that rests on one laboratory's series, with only 5 of 14 large calculated changes measured at half their size or more. One more measured contact gave no result, as its relaxation didn't settle. A later comparison, with one spectrum each of MoSSe, WSSe, PtTe₂, phosphorene, arsenene and PbI₂ (such as that of Sakano et al.), was worse: their hole barriers were 0.38 eV off (0.73 for phosphorene), and a change of channel 0.41 eV, against 0.73 for predicting none. Beyond those, only the dichalcogenides of Mo and W, PtSe₂, InSe and GaSe were compared. The other properties, the metallic compounds and most of the other contacts weren't.", "properties": {"electron barrier": {"bar": "missed, with an error of 0.23 eV in a change of contact in spectra, against 0.20 for predicting no change, though it met the bar in devices and, over all the spectra, for a change of channel", "least_change_taken_as_resolved": "0.45 eV"}, "hole barrier": {"bar": "missed, with an error of 0.23 eV in a change of contact in spectra, against 0.20 for predicting no change, though it met the bar in devices and, over all the spectra, for a change of channel", "least_change_taken_as_resolved": "0.45 eV"}}, "failed": {"a barrier's change between two contacts, against spectra": "an error in a change of 0.23 eV, against a bar of 0.40 and 0.20 for predicting no change, though it beat that against devices"}}, "limits": "This is an ideal, clean and static contact to an undoped sheet, unlike a metal that is evaporated straight onto one. The free sheet's edges are moved rigidly, which leaves out the contact's screening of the gap and the mixing of their states. Barriers read from transistors can be far lower. Only pure Fe, Co and Ni have spin, and no charge density wave is looked for, though a contact's free top layer can relax into one. The sheet can shift one thin slab's work function by up to about 0.3 eV.", "caution": "Some of these results are doubtful; see the notes after them.", "definitions": "The electron barrier is the sheet's conduction edge less the Fermi level, and the hole barrier the Fermi level less its valence edge. The spacing is between the two facing planes of atoms. The work of separation parts the two without letting either relax.", "free_sheet": {"structure": "black phosphorus", "lattice_A": [3.287, 4.587], "ionisation_energy_eV": 5.432, "electron_affinity_eV": 3.915}, "values": {"electron_barrier_eV": 0.399, "hole_barrier_eV": 1.118, "work_function_of_slab_underside_eV": 4.655, "vacuum_level_change_on_adding_sheet_eV": -0.089, "rigid_work_of_separation_J_per_m2": 1.572, "spacing_between_outer_planes_A": 2.128}, "cells": [{"contact_thickness": "5 planes", "contact_strains": [0.0183, -0.0271], "area_A2": 75.37, "weight": 0.5, "values": {"electron_barrier_eV": 0.395, "hole_barrier_eV": 1.122, "work_function_of_slab_underside_eV": 4.642, "vacuum_level_change_on_adding_sheet_eV": -0.08, "rigid_work_of_separation_J_per_m2": 1.584, "spacing_between_outer_planes_A": 2.13}, "largest_force_eV_per_A": 0.037, "structure_from_learned_potential": {"cell_A": [[3.287, 4.587, 0.0], [-9.86, 9.173, 0.0], [0.0, 0.0, 25.542]], "symbols": ["P", "P", "P", "P", "P", "P", "P", "P", "P", "P", "P", "P", "P", "P", "P", "P", "P", "P", "P", "P", "Cu", "Cu", "Cu", "Cu", "Cu", "Cu", "Cu", "Cu", "Cu", "Cu", "Cu", "Cu", "Cu", "Cu", "Cu", "Cu", "Cu", "Cu", "Cu", "Cu", "Cu", "Cu", "Cu", "Cu", "Cu", "Cu", "Cu", "Cu", "Cu", "Cu", "Cu", "Cu", "Cu", "Cu", "Cu", "Cu", "Cu", "Cu", "Cu", "Cu", "Cu", "Cu", "Cu", "Cu", "Cu", "Cu", "Cu", "Cu", "Cu", "Cu", "Cu", "Cu", "Cu", "Cu", "Cu", "Cu", "Cu", "Cu", "Cu", "Cu"], "positions_A": [[-3.611, 13.378, 18.542], [-1.959, 14.806, 18.513], [-1.968, 15.696, 16.382], [-3.583, 17.199, 16.368], [-0.354, 8.692, 18.447], [1.279, 10.136, 18.392], [1.255, 10.985, 16.195], [-0.401, 12.507, 16.299], [-0.35, 13.336, 18.492], [1.311, 14.748, 18.505], [1.271, 15.6, 16.392], [-0.307, 17.11, 16.418], [2.965, 4.255, 18.503], [4.631, 5.681, 18.49], [4.692, 6.464, 16.319], [2.983, 7.88, 16.175], [2.954, 8.753, 18.379], [4.562, 10.226, 18.41], [4.563, 11.017, 16.233], [2.913, 12.475, 16.282], [-0.03, -0.13, 14.279], [1.025, 3.453, 14.142], [-1.098, 2.267, 14.072], [0.059, 5.737, 14.208], [-2.167, 4.69, 14.35], [-1.046, 8.111, 14.117], [-3.246, 6.891, 14.08], [-5.47, 5.785, 14.194], [-4.316, 9.115, 14.32], [-6.617, 8.115, 14.15], [-5.464, 11.329, 14.112], [-7.777, 10.323, 14.217], [-8.217, 8.6, 12.378], [-7.121, 12.04, 12.378], [0.548, 1.72, 12.378], [1.643, 5.16, 12.378], [-0.548, 4.013, 12.378], [-2.739, 2.867, 12.378], [-1.643, 6.306, 12.378], [-3.834, 5.16, 12.378], [-2.739, 8.6, 12.378], [-4.93, 7.453, 12.378], [-3.834, 10.893, 12.378], [-6.026, 9.746, 12.378], [-6.573, 8.026, 10.568], [-5.478, 11.466, 10.568], [-7.669, 10.32, 10.568], [-9.86, 9.173, 10.568], [1.096, 3.44, 10.568], [-1.096, 2.293, 10.568], [0.0, 5.733, 10.568], [-2.191, 4.586, 10.568], [-1.096, 8.026, 10.568], [-3.287, 6.88, 10.568], [-5.478, 5.733, 10.568], [-4.382, 9.173, 10.568], [-4.93, 7.453, 8.75], [-3.834, 10.893, 8.75], [-6.026, 9.746, 8.75], [-8.217, 8.6, 8.75], [-7.121, 12.04, 8.75], [0.548, 1.72, 8.75], [1.643, 5.16, 8.75], [-0.548, 4.013, 8.75], [-2.739, 2.867, 8.75], [-1.643, 6.306, 8.75], [-3.834, 5.16, 8.75], [-2.739, 8.6, 8.75], [-3.287, 6.88, 7.0], [-5.478, 5.733, 7.0], [-4.382, 9.173, 7.0], [-6.573, 8.026, 7.0], [-5.478, 11.466, 7.0], [-7.669, 10.32, 7.0], [-9.86, 9.173, 7.0], [1.096, 3.44, 7.0], [-1.096, 2.293, 7.0], [0.0, 5.733, 7.0], [-2.191, 4.586, 7.0], [-1.096, 8.026, 7.0]]}, "structure_after_dft": {"cell_A": [[3.287, 4.587, 0.0], [-9.86, 9.173, 0.0], [0.0, 0.0, 25.542]], "symbols": ["P", "P", "P", "P", "P", "P", "P", "P", "P", "P", "P", "P", "P", "P", "P", "P", "P", "P", "P", "P", "Cu", "Cu", "Cu", "Cu", "Cu", "Cu", "Cu", "Cu", "Cu", "Cu", "Cu", "Cu", "Cu", "Cu", "Cu", "Cu", "Cu", "Cu", "Cu", "Cu", "Cu", "Cu", "Cu", "Cu", "Cu", "Cu", "Cu", "Cu", "Cu", "Cu", "Cu", "Cu", "Cu", "Cu", "Cu", "Cu", "Cu", "Cu", "Cu", "Cu", "Cu", "Cu", "Cu", "Cu", "Cu", "Cu", "Cu", "Cu", "Cu", "Cu", "Cu", "Cu", "Cu", "Cu", "Cu", "Cu", "Cu", "Cu", "Cu", "Cu"], "positions_A": [[-3.601, 13.368, 18.563], [-1.96, 14.817, 18.549], [-1.973, 15.706, 16.376], [-3.591, 17.223, 16.376], [-0.35, 8.692, 18.46], [1.29, 10.139, 18.416], [1.277, 10.974, 16.181], [-0.393, 12.501, 16.295], [-0.357, 13.338, 18.528], [1.31, 14.753, 18.527], [1.279, 15.581, 16.389], [-0.298, 17.114, 16.408], [2.962, 4.253, 18.526], [4.639, 5.678, 18.526], [4.7, 6.452, 16.32], [2.986, 7.873, 16.156], [2.957, 8.737, 18.406], [4.553, 10.237, 18.447], [4.55, 10.993, 16.237], [2.93, 12.498, 16.274], [-0.018, -0.13, 14.257], [1.04, 3.451, 14.123], [-1.099, 2.28, 14.072], [0.046, 5.744, 14.181], [-2.179, 4.682, 14.337], [-1.041, 8.094, 14.095], [-3.249, 6.898, 14.09], [-5.47, 5.787, 14.182], [-4.327, 9.111, 14.284], [-6.617, 8.093, 14.134], [-5.456, 11.349, 14.103], [-7.761, 10.334, 14.196], [-8.217, 8.6, 12.366], [-7.121, 12.04, 12.366], [0.548, 1.72, 12.366], [1.643, 5.16, 12.366], [-0.548, 4.013, 12.366], [-2.739, 2.867, 12.366], [-1.643, 6.306, 12.366], [-3.834, 5.16, 12.366], [-2.739, 8.6, 12.366], [-4.93, 7.453, 12.366], [-3.834, 10.893, 12.366], [-6.026, 9.746, 12.366], [-6.573, 8.026, 10.562], [-5.478, 11.466, 10.562], [-7.669, 10.32, 10.562], [-9.86, 9.173, 10.562], [1.096, 3.44, 10.562], [-1.096, 2.293, 10.562], [0.0, 5.733, 10.562], [-2.191, 4.586, 10.562], [-1.096, 8.026, 10.562], [-3.287, 6.88, 10.562], [-5.478, 5.733, 10.562], [-4.382, 9.173, 10.562], [-4.93, 7.453, 8.762], [-3.834, 10.893, 8.762], [-6.026, 9.746, 8.762], [-8.217, 8.6, 8.762], [-7.121, 12.04, 8.762], [0.548, 1.72, 8.762], [1.643, 5.16, 8.762], [-0.548, 4.013, 8.762], [-2.739, 2.867, 8.762], [-1.643, 6.306, 8.762], [-3.834, 5.16, 8.762], [-2.739, 8.6, 8.762], [-3.287, 6.88, 7.018], [-5.478, 5.733, 7.018], [-4.382, 9.173, 7.018], [-6.573, 8.026, 7.018], [-5.478, 11.466, 7.018], [-7.669, 10.32, 7.018], [-9.86, 9.173, 7.018], [1.096, 3.44, 7.018], [-1.096, 2.293, 7.018], [0.0, 5.733, 7.018], [-2.191, 4.586, 7.018], [-1.096, 8.026, 7.018]]}}, {"contact_thickness": "6 planes", "contact_strains": [0.0183, -0.0271], "area_A2": 75.37, "weight": 0.5, "values": {"electron_barrier_eV": 0.402, "hole_barrier_eV": 1.115, "work_function_of_slab_underside_eV": 4.668, "vacuum_level_change_on_adding_sheet_eV": -0.098, "rigid_work_of_separation_J_per_m2": 1.559, "spacing_between_outer_planes_A": 2.126}, "largest_force_eV_per_A": 0.023, "structure_from_learned_potential": {"cell_A": [[3.287, 4.587, 0.0], [-9.86, 9.173, 0.0], [0.0, 0.0, 27.353]], "symbols": ["P", "P", "P", "P", "P", "P", "P", "P", "P", "P", "P", "P", "P", "P", "P", "P", "P", "P", "P", "P", "Cu", "Cu", "Cu", "Cu", "Cu", "Cu", "Cu", "Cu", "Cu", "Cu", "Cu", "Cu", "Cu", "Cu", "Cu", "Cu", "Cu", "Cu", "Cu", "Cu", "Cu", "Cu", "Cu", "Cu", "Cu", "Cu", "Cu", "Cu", "Cu", "Cu", "Cu", "Cu", "Cu", "Cu", "Cu", "Cu", "Cu", "Cu", "Cu", "Cu", "Cu", "Cu", "Cu", "Cu", "Cu", "Cu", "Cu", "Cu", "Cu", "Cu", "Cu", "Cu", "Cu", "Cu", "Cu", "Cu", "Cu", "Cu", "Cu", "Cu", "Cu", "Cu", "Cu", "Cu", "Cu", "Cu", "Cu", "Cu", "Cu", "Cu", "Cu", "Cu"], "positions_A": [[-3.613, 13.384, 20.353], [-1.961, 14.812, 20.324], [-1.97, 15.702, 18.194], [-3.586, 17.206, 18.178], [-0.356, 8.698, 20.257], [1.277, 10.141, 20.2], [1.253, 10.991, 18.004], [-0.403, 12.513, 18.108], [-0.352, 13.342, 20.301], [1.309, 14.754, 20.314], [1.269, 15.606, 18.201], [-0.309, 17.116, 18.229], [2.963, 4.261, 20.313], [4.629, 5.687, 20.3], [4.691, 6.47, 18.128], [2.98, 7.886, 17.986], [2.952, 8.758, 20.19], [4.559, 10.232, 20.22], [4.561, 11.022, 18.044], [2.912, 12.48, 18.092], [-0.03, -0.131, 16.085], [1.024, 3.454, 15.949], [-1.097, 2.266, 15.88], [0.058, 5.739, 16.016], [-2.165, 4.688, 16.153], [-1.047, 8.113, 15.924], [-3.244, 6.889, 15.888], [-5.471, 5.788, 16.002], [-4.314, 9.112, 16.123], [-6.618, 8.118, 15.958], [-5.463, 11.326, 15.921], [-7.778, 10.326, 16.025], [-8.217, 8.6, 14.184], [-7.121, 12.04, 14.184], [0.548, 1.72, 14.184], [1.643, 5.16, 14.184], [-0.548, 4.013, 14.184], [-2.739, 2.867, 14.184], [-1.643, 6.306, 14.184], [-3.834, 5.16, 14.184], [-2.739, 8.6, 14.184], [-4.93, 7.453, 14.184], [-3.834, 10.893, 14.184], [-6.026, 9.746, 14.184], [-6.573, 8.026, 12.376], [-5.478, 11.466, 12.376], [-7.669, 10.32, 12.376], [-9.86, 9.173, 12.376], [1.096, 3.44, 12.376], [-1.096, 2.293, 12.376], [0.0, 5.733, 12.376], [-2.191, 4.586, 12.376], [-1.096, 8.026, 12.376], [-3.287, 6.88, 12.376], [-5.478, 5.733, 12.376], [-4.382, 9.173, 12.376], [-4.93, 7.453, 10.569], [-3.834, 10.893, 10.569], [-6.026, 9.746, 10.569], [-8.217, 8.6, 10.569], [-7.121, 12.04, 10.569], [0.548, 1.72, 10.569], [1.643, 5.16, 10.569], [-0.548, 4.013, 10.569], [-2.739, 2.867, 10.569], [-1.643, 6.306, 10.569], [-3.834, 5.16, 10.569], [-2.739, 8.6, 10.569], [-3.287, 6.88, 8.753], [-5.478, 5.733, 8.753], [-4.382, 9.173, 8.753], [-6.573, 8.026, 8.753], [-5.478, 11.466, 8.753], [-7.669, 10.32, 8.753], [-9.86, 9.173, 8.753], [1.096, 3.44, 8.753], [-1.096, 2.293, 8.753], [0.0, 5.733, 8.753], [-2.191, 4.586, 8.753], [-1.096, 8.026, 8.753], [-1.643, 6.306, 7.0], [-3.834, 5.16, 7.0], [-2.739, 8.6, 7.0], [-4.93, 7.453, 7.0], [-3.834, 10.893, 7.0], [-6.026, 9.746, 7.0], [-8.217, 8.6, 7.0], [-7.121, 12.04, 7.0], [0.548, 1.72, 7.0], [1.643, 5.16, 7.0], [-0.548, 4.013, 7.0], [-2.739, 2.867, 7.0]]}, "structure_after_dft": {"cell_A": [[3.287, 4.587, 0.0], [-9.86, 9.173, 0.0], [0.0, 0.0, 27.353]], "symbols": ["P", "P", "P", "P", "P", "P", "P", "P", "P", "P", "P", "P", "P", "P", "P", "P", "P", "P", "P", "P", "Cu", "Cu", "Cu", "Cu", "Cu", "Cu", "Cu", "Cu", "Cu", "Cu", "Cu", "Cu", "Cu", "Cu", "Cu", "Cu", "Cu", "Cu", "Cu", "Cu", "Cu", "Cu", "Cu", "Cu", "Cu", "Cu", "Cu", "Cu", "Cu", "Cu", "Cu", "Cu", "Cu", "Cu", "Cu", "Cu", "Cu", "Cu", "Cu", "Cu", "Cu", "Cu", "Cu", "Cu", "Cu", "Cu", "Cu", "Cu", "Cu", "Cu", "Cu", "Cu", "Cu", "Cu", "Cu", "Cu", "Cu", "Cu", "Cu", "Cu", "Cu", "Cu", "Cu", "Cu", "Cu", "Cu", "Cu", "Cu", "Cu", "Cu", "Cu", "Cu"], "positions_A": [[-3.605, 13.369, 20.359], [-1.96, 14.815, 20.342], [-1.971, 15.702, 18.174], [-3.591, 17.224, 18.18], [-0.353, 8.693, 20.259], [1.288, 10.14, 20.219], [1.279, 10.974, 17.984], [-0.399, 12.501, 18.093], [-0.359, 13.337, 20.323], [1.308, 14.753, 20.331], [1.274, 15.578, 18.195], [-0.3, 17.117, 18.208], [2.963, 4.25, 20.334], [4.636, 5.678, 20.327], [4.697, 6.453, 18.119], [2.978, 7.876, 17.953], [2.953, 8.741, 20.203], [4.556, 10.233, 20.248], [4.555, 10.991, 18.039], [2.931, 12.5, 18.073], [-0.024, -0.123, 16.063], [1.045, 3.445, 15.925], [-1.101, 2.286, 15.872], [0.05, 5.738, 15.986], [-2.181, 4.696, 16.16], [-1.039, 8.092, 15.896], [-3.251, 6.908, 15.888], [-5.466, 5.783, 15.985], [-4.332, 9.119, 16.095], [-6.614, 8.09, 15.934], [-5.461, 11.356, 15.901], [-7.758, 10.329, 16.001], [-8.217, 8.6, 14.167], [-7.121, 12.04, 14.167], [0.548, 1.72, 14.167], [1.643, 5.16, 14.167], [-0.548, 4.013, 14.167], [-2.739, 2.867, 14.167], [-1.643, 6.306, 14.167], [-3.834, 5.16, 14.167], [-2.739, 8.6, 14.167], [-4.93, 7.453, 14.167], [-3.834, 10.893, 14.167], [-6.026, 9.746, 14.167], [-6.573, 8.026, 12.367], [-5.478, 11.466, 12.367], [-7.669, 10.32, 12.367], [-9.86, 9.173, 12.367], [1.096, 3.44, 12.367], [-1.096, 2.293, 12.367], [0.0, 5.733, 12.367], [-2.191, 4.586, 12.367], [-1.096, 8.026, 12.367], [-3.287, 6.88, 12.367], [-5.478, 5.733, 12.367], [-4.382, 9.173, 12.367], [-4.93, 7.453, 10.573], [-3.834, 10.893, 10.573], [-6.026, 9.746, 10.573], [-8.217, 8.6, 10.573], [-7.121, 12.04, 10.573], [0.548, 1.72, 10.573], [1.643, 5.16, 10.573], [-0.548, 4.013, 10.573], [-2.739, 2.867, 10.573], [-1.643, 6.306, 10.573], [-3.834, 5.16, 10.573], [-2.739, 8.6, 10.573], [-3.287, 6.88, 8.775], [-5.478, 5.733, 8.775], [-4.382, 9.173, 8.775], [-6.573, 8.026, 8.775], [-5.478, 11.466, 8.775], [-7.669, 10.32, 8.775], [-9.86, 9.173, 8.775], [1.096, 3.44, 8.775], [-1.096, 2.293, 8.775], [0.0, 5.733, 8.775], [-2.191, 4.586, 8.775], [-1.096, 8.026, 8.775], [-1.643, 6.306, 7.028], [-3.834, 5.16, 7.028], [-2.739, 8.6, 7.028], [-4.93, 7.453, 7.028], [-3.834, 10.893, 7.028], [-6.026, 9.746, 7.028], [-8.217, 8.6, 7.028], [-7.121, 12.04, 7.028], [0.548, 1.72, 7.028], [1.643, 5.16, 7.028], [-0.548, 4.013, 7.028], [-2.739, 2.867, 7.028]]}}], "notes_on_the_results": {"notes": ["the sheet is chemically bound, by over 1 J/m², so mixed states may lie in its gap, and the barriers only say where the free sheet's edges would lie"]}, "run_times": ["starting structure from the learned potential PET-MAD, 2 runs (80 to 92 atoms): 98 to 110 s each on 16 vCPUs (AMD EPYC).", "r²SCAN+rVV10 relaxation in our DFT code, 2 runs (80 to 92 atoms): 404 to 618 s each on 16 vCPUs (AMD EPYC).", "r²SCAN+rVV10 single point in our DFT code, 2 runs (80 to 92 atoms): 108 to 150 s each on 60 vCPUs (AMD EPYC).", "r²SCAN+rVV10 single points on the whole and its two parts in our DFT code, 2 runs (80 to 92 atoms): 160 to 196 s each on 16 vCPUs (AMD EPYC)."]}